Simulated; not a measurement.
{"formula": "Hf2ZrIn", "space_group": "I4/mmm", "property": "orbital make-up of the electronic states", "method": {"name": "r²SCAN, with Löwdin's projections of the states", "program": "our DFT code", "known_error": "In our tests on 61 crystals, our DFT code and VASP agreed within 0.05 eV on a centre and 1 point on a share nine times in ten, but another choice of orbitals often changes a share by 10 to 60% of itself, and typically moves a centre by 0.1 eV, or by 0.3 for an early metal's d and 0.7 for a metal's p."}, "notes": ["Our DFT code projects the states on free atoms' orbitals, made orthogonal by Löwdin's method, and our own script averages over energy, so counts and shares are approximate.", "A shell's centre is the mean energy of the middle 80% of its filled states, over all its element's atoms, and its marks are the means around their 10% and 90% points. Its count includes its share of the bonds, so a formally empty shell has one too.", "Energies are from the Fermi level, and states are counted down to −17 eV. A shell may have gaps between its marks, so its centre is a mean and needn't be a level. Weight in a distant band can pull a mark far out, and the centre too.", "Densities of states are of both spins, and are converged to about 5%, except beside narrow peaks and in dips. Those at the Fermi level are averaged over about 0.1 eV, so beside a steep edge they take in its tail.", "The rest of the states lies in shells that aren't named, such as most elements' outer s, or in no orbital, as between the atoms. Most metals' empty p shells aren't projected on, so their neighbours' counts and shares take in part of that weight.", "These states are calculated without spin–orbit coupling, which would split Hf 5d and In 5p."], "values": {"filled_shells": {"Hf 5d": {"electrons_per_atom": 3.0, "centre_eV": -1.45, "lower_mark_eV": -3.9, "upper_mark_eV": -0.3}, "Zr 4d": {"electrons_per_atom": 3.1, "centre_eV": -1.54, "lower_mark_eV": -4.1, "upper_mark_eV": -0.4}, "In 5s": {"electrons_per_atom": 1.1, "centre_eV": -6.32, "lower_mark_eV": -7.5, "upper_mark_eV": -3.7}, "In 5p": {"electrons_per_atom": 2.5, "centre_eV": -2.51, "lower_mark_eV": -4.5, "upper_mark_eV": -0.8}}, "states_at_the_fermi_level_per_eV_per_atom": 0.87, "mean_states_per_eV_per_atom_in_ranges_from_the_fermi_level": {"−1.5 to 0 eV": 1.11, "−0.3 to 0 eV": 0.91, "0 to 0.3 eV": 0.69, "0 to 1.5 eV": 0.83}, "shares_at_the_fermi_level_percent": {"Hf 5d": 55, "Zr 4d": 18, "In 5p": 14, "In 5s": 2, "the rest": 12}, "states_at_the_fermi_level_per_eV_per_atom_of_its_element": {"Hf 5d": 0.96, "Zr 4d": 0.62, "In 5s": 0.054, "In 5p": 0.48}}, "structure": {"cell": {"a": 4.326, "c": 9.425}, "sites": [["Hf", "4d", 0, 0.5, 0.25], ["Zr", "2a", 0, 0, 0], ["In", "2b", 0, 0, 0.5]], "relaxed_in": "r²SCAN", "starting_structure": "a calculated one from the Alexandria database"}, "ground_state": {"method": "r²SCAN", "program": "our DFT code", "energy_above_hull_meV_per_atom": 16, "magnetic_order": "none"}, "notes_on_the_results": {"notes": ["Within 1.5 eV of the Fermi level the density of states, per eV and atom and averaged over about 0.1 eV, is highest (1.83) at −1.40 eV. It stays above half of that from −1.58 to −1.23 eV, which reaches beyond those 1.5 eV. Within 1.5 eV of the Fermi level it is lowest (0.20) at the upper end of that range.", "The remaining notes are on the crystal's structure and ground state.", "Another structure of this formula, one from OQMD in space group P4/mmm, lies 9 meV per atom below the crystal."]}, "run_times": {"this_property": ["Our DFT code, r²SCAN single point with density of states (4 atoms, 9×9×9 k-mesh, 17×17×17 k-mesh for the density of states): 32 s on 4 vCPUs (AMD EPYC)."]}}